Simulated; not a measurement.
{"formula": "NaSmSe2", "space_group": "R-3m", "property": "point defect", "of": {"defect": "interstitial Se"}, "method": {"name": "HSE06 supercell at one k-point, with the atoms held where r²SCAN+rVV10 left them after a search in PBEsol, and corrected for its size", "program": "VASP 6.6.1, with our DFT code for the band gap and the permittivities, and pydefect 0.10.1 for the correction"}, "notes": ["Charges from +2 to −2 were calculated, in a supercell of 48 atoms whose images lie 11.1 Å apart. There, at one mean-value k-point, away from Γ, VASP relaxed 16 defect structures with PBEsol, and then, with r²SCAN+rVV10, the best at each charge that the defect held. A relaxation stops, often at its first step in the second functional, once it is predicted to gain under 4 meV more in the first or 8 meV in the second, and that gain is counted. One that runs out of steps may have up to 50 meV left. The size correction (after Kumagai and Oba) uses a static permittivity of 9.2 to 16.2 by axis.", "Only its likeliest places were calculated, so a lower one may have been missed. Only the nearest neighbours are listed, so longer bonds may be left out.", "The remaining notes are on the crystal's structure and ground state.", "Sm is calculated as trivalent, with its 4f electrons held in the core, so their moment and levels are left out. Its PAW file is pslibrary's, regenerated with an added f projector that was set by agreement with VASP.", "Sm's empty 4f level may really lie below the conduction band, and narrow the gap.", "The gap in r²SCAN+rVV10 is usually too narrow, unless a real 4f level lies inside it."], "caution": "Some of these results are doubtful; see the notes after them.", "structure": {"cell": {"a": 4.191, "c": 20.617}, "sites": [["Na", "3a", 0, 0, 0], ["Sm", "3b", 0, 0, 0.5], ["Se", "6c", 0, 0, 0.2458]], "relaxed_in": "r²SCAN+rVV10", "starting_structure": "a calculated one from the Materials Project"}, "values": {"host_band_gap_eV": 2.54, "stable_charges": [2, 0, -2], "further_charges_may_be_stable": true, "transition_levels": [{"charges": "+2/0", "above_valence_band_eV": 0.39, "below_conduction_band_eV": 2.15}, {"charges": "0/-2", "above_valence_band_eV": 2.46, "below_conduction_band_eV": 0.08}]}, "ground_state": {"method": "r²SCAN+rVV10", "program": "our DFT code", "energy_above_hull_meV_per_atom": 0, "magnetic_order_without_4f_moments": "none"}, "notes_on_the_results": {"notes": ["VASP then ran HSE06 on six of the defect's structures and on the perfect cell, with the atoms held. Those are the states that were stable in r²SCAN or might become so, and the hybrid hasn't tested any other charge. The valence-band top is the perfect cell's highest level, moved by r²SCAN's step from its k-point to the true top, and the gap of 2.5 eV is HSE06's by our DFT code. The 4f electrons of Sm are held in the core, so any band edge, level or trapping that they would bring is left out.", "As the Fermi level rises through the gap, the defect's charge goes from +2 to 0, then −2. (+2/0) lies 0.39 eV above the valence-band top and 2.15 eV below the conduction-band bottom. It takes more than one electron at once, but there the charge +1 lies 0.08 eV higher, so near that a negative U isn't shown. (0/−2) lies 2.46 eV above the valence-band top and 0.08 eV below the conduction-band bottom. It takes more than one electron at once (negative U), and there the charge −1 lies 0.40 eV higher.", "Counting from the valence-band top, the study from r²SCAN+rVV10's energies, in the same gap, has (+2/0) at 0.40 eV; (0/−2) at 2.43 eV.", "At a charge of −2, it has 1 Na at 2.51 Å, 3 Sm at 2.76 Å and 3 Se at 2.95 to 2.98 Å, and one Na atom has moved 0.8 Å away from it. At a charge of 0, it has 1 Se at 2.36 Å, 1 Na at 2.63 Å and 1 Sm at 2.80 Å, and one Se atom has moved 1.2 Å away from it. At a charge of +2, it has 3 Se at 2.56 Å and 1 Na at 2.67 Å, and one Na atom has moved 1.0 Å away from it.", "That near the conduction-band bottom, and at so high a charge, (0/−2) may not lie in the gap at all, given the error of the correction for the cell's size.", "HSE06 often makes so wide a gap too narrow, by a few tenths of an eV or, in the widest, by over 2 eV, so levels may lie further from one edge or both than is given, and one just inside the true gap may be missed.", "The remaining notes are on the crystal's structure and ground state.", "An estimate puts this formula's other structure higher. It rests on a stored DFT result in VASP's r²SCAN+rVV10, shifted by a fit to the scale of our DFT code's r²SCAN+rVV10. Only the shift depends on a structure that a learned potential relaxed."], "on_the_method": {"known_error": "This sort of defect wasn't checked systematically, but donors' levels deeper than 0.1 eV were 0.3 eV from measured ones on average, and anion vacancies' 0.5 eV."}}, "run_times": {"this_property": ["Our DFT code, r²SCAN single point, 2 runs (4 atoms): 6 s (108 k-points) and 8 s (392 k-points) on 4 vCPUs (AMD EPYC).", "Our DFT code, r²SCAN single point with band energies, 3 runs (4 atoms): from 5 s (196 k-points, bands at 4 k-points) to 9 s (108 k-points, bands at 68 k-points) on 4 vCPUs (AMD EPYC), summing to 20 s.", "Our DFT code, HSE06 single point with band energies (4 atoms, 108 k-points, bands at 1 k-point): 18 s on 16 vCPUs (AMD EPYC).", "Our DFT code, r²SCAN DFPT Γ-point phonons, permittivity and Born charges with their ground state (4 atoms, 196 k-points, 256-point k-mesh for the field's response in a reduced basis, 1,944-point k-mesh for the sum of the electric susceptibility): 4.8 min on 4 vCPUs (AMD EPYC).", "pydefect, finite-size charge corrections, 26 runs: 2 to 3 s each on 4 vCPUs (AMD EPYC), summing to 65 s.", "Its runs, timed or not, include those on the perfect crystal, and the semilocal search for the defect's structures."]}}